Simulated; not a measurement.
{"material": "P4/nmm Ta₂Se(001) on Fd-3m YRh₂(100)", "family": "joints between two conductors", "design": {"substrate": "YRh2", "film": "Ta2Se", "fit": 1}, "method": "One abrupt interface between two stoichiometric slabs in vacuum, at 0 K, with the film strained to the substrate. Indices are on the axes of each space group's standard setting. Each crystal was relaxed beforehand in r²SCAN+rVV10 in VASP. The learned potential PET-MAD ranked its faces and endings, and with D3 chose the arrangement, and but for magnetic metals and some other magnets set the film's thinning and inner displacements and each slab's far face, which DFT holds as they are. r²SCAN+rVV10 in our DFT code (PAW, 480 eV, dipole correction) relaxed up to 6 Å on each side of the interface, and the same atoms of each slab alone, for up to three pairs of endings. The values are those of the pair with the highest work of separation less the cost of its two cuts, which is the potential's less what the bare slabs gain in DFT.", "check_against_measurements": {"summary": "The works were compared with published values for 30 pairs. The 6 pairs of solid elements, whose values rest on estimated surface energies, were 0.27 J/m² off (root mean square), but the 24 of a metal on a carbide, nitride or boride, mostly measured as liquid drops and then raised by 28% (the median by which the solid metals' calculated surface energies exceed their liquids' measured surface tensions), were 1.3 J/m² too high on average, and their differences hardly beat predicting none (1.15 against 1.26 J/m²). The work functions of 41 faces, nearly all of elements, were 0.31 eV off, and 0.11 eV too low on average. Works between other compounds, and the distance, are unchecked. About a fifth of the library was added after this comparison: most of its magnets, ordered alloys and semimetals, every crystal of over 24 atoms, and those with Pr, Nd or a noble gas.", "properties": {"work of separation": {"bar": "missed, with an error in a change of 1.18 J/m², against a bar of 0.45 and 1.44 for predicting no change", "least_change_taken_as_resolved": "1.45 J/m²"}, "contact potential": {"bar": "missed, with an error in a change of 0.41 eV, against a bar of 0.30 and 0.82 for predicting no change", "least_change_taken_as_resolved": "0.45 eV"}}}, "warnings": ["Nothing tests how far the two crystals would react in time, or whether this interface could be grown. Other faces, endings or oxygen contents can give very different values."], "substrate": {"formula": "YRh2", "space_group": "Fd-3m", "lattice_lengths_A": [7.482, 7.482, 7.482], "face": "(100)", "cells_in_the_ending": 1, "outer_planes_before_relaxing": "Rh₂, Y at 0.9 Å, Rh₂ at 1.9 Å, Y at 2.8 Å", "on_the_relaxed_bare_face": "each element's outermost atom lies at a depth of 0.0 Å for Rh and 0.6 Å for Y", "bare_work_function_eV": 4.35}, "film": {"formula": "Ta2Se", "space_group": "P4/nmm", "lattice_lengths_A": [3.366, 3.366, 9.98], "face": "(001)", "cells_in_the_ending": 1, "outer_planes_before_relaxing": "Se, Ta at 1.2 Å, Ta at 2.8 Å", "on_the_relaxed_bare_face": "each element's outermost atom lies at a depth of 0.0 Å for Se and 1.2 Å for Ta", "note": "The lattice lengths are the unstrained crystal's, and the bare levels the strained film's.", "bare_work_function_eV": 3.74}, "fit": "5 cells of Ta₂Se(001) on 2 of YRh₂(100), with [2-10] along [001], in 56.0 Å² and 102 atoms; the film is strained by −0.6% and −0.6% in the plane and +0.7% along its normal", "values": {"work_of_separation_J_per_m2": 1.57, "shortest_distance_across_A": 2.42, "contact_potential_eV": -0.61}, "standard_errors": {}, "definitions": {"work_of_separation_J_per_m2": "The energy to part the interface into two relaxed slabs, with the film still strained.", "shortest_distance_across_A": "The shortest distance between an atom of the substrate and one of the film.", "contact_potential_eV": "The film's work function less the substrate's, on the bare faces that join."}, "search": ["the learned potential PET-MAD, with D3's dispersion, relaxed 30 placings of 3 pairs of endings, and has a work of separation of 1.84 J/m² for this one", "YRh₂ ends, before relaxing and in one cell of its face, in Rh₂, Y at 0.9 Å, Rh₂ at 1.9 Å, Y at 2.8 Å", "Ta₂Se ends, before relaxing and in one cell of its face, in Se, Ta at 1.2 Å, Ta at 2.8 Å"], "other_endings": ["in the same DFT with YRh₂ ending in Rh, Y at 0.9 Å, Rh₂ at 1.9 Å, Y at 2.8 Å (the cut goes through a plane of Rh₂, and leaves it partly filled, with Rh), which ranks 0.19 J/m² behind: contact potential +0.04 eV and work of separation 1.53 J/m², with a bare work function of 3.70 eV for YRh₂ and Se–Rh nearest across (its joined cell's furthest atom, of Rh, moved 0.31 Å)", "in the same DFT with YRh₂ ending in Y, Rh₂ at 0.9 Å, Y at 1.9 Å, Rh₂ at 2.8 Å, which ranks 0.46 J/m² behind: contact potential +0.55 eV and work of separation 1.11 J/m², with a bare work function of 3.19 eV for YRh₂ and Se–Rh nearest across (its joined cell's furthest atom, of Se, moved 0.47 Å)"], "bonding": "shortest distance across 2.42 Å (Se–Rh, the film's atom first); contacts within 1.17 times their covalent radii and 0.7 Å of both atoms' shortest: Se–Rh 10.7 per nm² at 2.42–2.50 Å, Se–Y 3.6 per nm² at 2.94–2.95 Å", "structure": {"cell_A": [[5.29, 5.29, 0.0], [-5.29, 5.29, 0.0], [0.0, 0.0, 44.8]], "symbols": "Y Rh Rh Y Rh Rh Y Rh Rh Y Rh Rh Y Rh Rh Y Rh Rh Y Rh Rh Y Rh Rh Y Rh Rh Y Rh Rh Y Rh Rh Y Rh Rh Y Rh Rh Y Rh Rh Se Ta Ta Ta Ta Se Se Ta Ta Ta Ta Se Se Ta Ta Ta Ta Se Se Ta Ta Ta Ta Se Se Ta Ta Ta Ta Se Se Ta Ta Ta Ta Se Se Ta Ta Ta Ta Se Se Ta Ta Ta Ta Se Se Ta Ta Ta Ta Se Se Ta Ta Ta Ta Se", "substrate_atoms": 42, "positions_from_the_learned_potential_A": [[0.0, 2.64, 6.89], [-2.64, 6.54, 7.69], [2.65, 4.03, 7.68], [-0.0, 10.57, 8.75], [1.32, 2.64, 9.46], [-1.34, 7.93, 9.47], [-2.65, 5.29, 10.5], [0.0, 3.95, 11.39], [0.0, 1.33, 11.38], [2.65, 2.65, 12.34], [-1.32, 5.29, 13.27], [-3.97, 5.29, 13.27], [-0.01, 2.61, 14.24], [-2.63, 6.58, 15.17], [2.65, 3.96, 15.15], [-0.01, 10.53, 16.1], [1.31, 2.62, 16.99], [-1.31, 7.93, 17.0], [-2.65, 5.28, 18.08], [0.04, 3.82, 18.99], [-0.1, 1.21, 18.65], [0.0, 7.93, 6.89], [2.65, 6.54, 7.69], [-2.64, 4.03, 7.68], [-0.0, 5.28, 8.75], [1.32, 7.93, 9.46], [-1.34, 2.64, 9.47], [2.64, 5.29, 10.5], [0.0, 9.24, 11.39], [0.0, 6.62, 11.38], [2.65, 7.94, 12.34], [3.97, 5.29, 13.27], [1.32, 5.29, 13.27], [0.0, 7.91, 14.24], [2.65, 6.58, 15.18], [-2.66, 3.97, 15.12], [0.01, 5.23, 16.08], [1.33, 7.95, 16.98], [-1.34, 2.7, 16.99], [2.65, 5.1, 18.1], [0.01, 9.13, 19.01], [0.07, 6.46, 18.66], [3.79, 4.43, 37.91], [1.67, 3.36, 36.69], [3.79, 4.43, 35.08], [1.67, 3.37, 33.55], [3.79, 4.43, 31.91], [1.67, 3.37, 30.69], [3.79, 4.42, 27.89], [1.67, 3.37, 26.67], [3.79, 4.43, 25.03], [1.67, 3.38, 23.5], [3.8, 4.44, 21.84], [1.78, 3.34, 20.63], [1.67, 8.66, 37.91], [-0.44, 7.6, 36.69], [1.67, 8.66, 35.08], [-0.44, 7.6, 33.55], [1.67, 8.66, 31.91], [-0.44, 7.6, 30.69], [1.68, 8.66, 27.89], [-0.44, 7.6, 26.67], [1.67, 8.66, 25.03], [-0.43, 7.59, 23.54], [1.64, 8.63, 21.87], [-0.5, 7.55, 20.77], [-2.56, 6.54, 37.91], [-4.68, 5.48, 36.69], [-2.56, 6.54, 35.08], [-4.67, 5.48, 33.55], [-2.56, 6.54, 31.91], [-4.67, 5.48, 30.69], [-2.56, 6.54, 27.89], [-4.67, 5.48, 26.67], [-2.56, 6.54, 25.03], [-4.69, 5.49, 23.53], [-2.57, 6.55, 21.91], [-4.62, 5.51, 20.73], [0.61, 5.49, 37.91], [-1.5, 4.42, 36.69], [0.62, 5.48, 35.08], [-1.5, 4.43, 33.55], [0.62, 5.48, 31.91], [-1.5, 4.43, 30.69], [0.62, 5.48, 27.89], [-1.5, 4.43, 26.67], [0.62, 5.48, 25.03], [-1.5, 4.41, 23.51], [0.63, 5.46, 21.8], [-1.58, 4.44, 20.72], [-0.44, 2.31, 37.91], [2.73, 6.54, 36.69], [-0.44, 2.31, 35.08], [2.73, 6.54, 33.55], [-0.44, 2.31, 31.91], [2.73, 6.54, 30.69], [-0.44, 2.31, 27.89], [2.73, 6.54, 26.67], [-0.44, 2.31, 25.03], [2.73, 6.54, 23.49], [-0.42, 2.33, 21.83], [2.74, 6.59, 20.62]], "relaxed_positions_A": [[0.0, 2.64, 6.89], [-2.64, 6.54, 7.69], [2.65, 4.03, 7.68], [-0.0, 10.57, 8.75], [1.32, 2.64, 9.46], [-1.34, 7.93, 9.47], [-2.65, 5.29, 10.5], [0.0, 3.95, 11.39], [0.0, 1.33, 11.38], [2.65, 2.65, 12.34], [-1.32, 5.29, 13.27], [-3.97, 5.29, 13.27], [-0.0, 2.63, 14.24], [-2.65, 6.58, 15.15], [2.66, 3.98, 15.14], [-0.01, 10.52, 16.09], [1.33, 2.65, 16.95], [-1.29, 7.91, 16.96], [-2.63, 5.28, 18.08], [0.01, 3.8, 18.94], [-0.01, 1.19, 18.61], [0.0, 7.93, 6.89], [2.65, 6.54, 7.69], [-2.64, 4.03, 7.68], [-0.0, 5.28, 8.75], [1.32, 7.93, 9.46], [-1.34, 2.64, 9.47], [2.64, 5.29, 10.5], [0.0, 9.24, 11.39], [0.0, 6.62, 11.38], [2.65, 7.94, 12.34], [3.97, 5.29, 13.27], [1.32, 5.29, 13.27], [0.0, 7.92, 14.23], [2.66, 6.58, 15.16], [-2.64, 3.99, 15.13], [0.04, 5.26, 16.1], [1.35, 7.95, 16.95], [-1.34, 2.7, 16.96], [2.69, 5.09, 18.13], [0.04, 9.11, 18.99], [0.14, 6.43, 18.67], [3.72, 4.4, 37.98], [1.61, 3.34, 36.76], [3.73, 4.4, 35.15], [1.61, 3.34, 33.62], [3.73, 4.4, 31.99], [1.61, 3.34, 30.76], [3.73, 4.4, 27.96], [1.61, 3.34, 26.74], [3.73, 4.4, 25.1], [1.6, 3.36, 23.56], [3.75, 4.43, 21.92], [1.69, 3.33, 20.68], [1.61, 8.64, 37.98], [-0.51, 7.57, 36.76], [1.61, 8.63, 35.15], [-0.51, 7.58, 33.62], [1.61, 8.63, 31.99], [-0.51, 7.58, 30.76], [1.61, 8.63, 27.96], [-0.51, 7.58, 26.74], [1.61, 8.63, 25.1], [-0.5, 7.57, 23.59], [1.56, 8.6, 21.92], [-0.59, 7.53, 20.74], [-2.62, 6.52, 37.98], [-4.74, 5.46, 36.76], [-2.62, 6.52, 35.15], [-4.74, 5.46, 33.62], [-2.62, 6.52, 31.99], [-4.74, 5.46, 30.76], [-2.62, 6.52, 27.96], [-4.74, 5.46, 26.74], [-2.62, 6.52, 25.1], [-4.75, 5.46, 23.58], [-2.63, 6.53, 21.99], [-4.69, 5.48, 20.72], [0.55, 5.46, 37.98], [-1.57, 4.4, 36.76], [0.55, 5.46, 35.15], [-1.56, 4.4, 33.62], [0.55, 5.46, 31.99], [-1.56, 4.4, 30.76], [0.55, 5.46, 27.96], [-1.56, 4.4, 26.74], [0.55, 5.46, 25.1], [-1.56, 4.39, 23.56], [0.54, 5.44, 21.81], [-1.64, 4.4, 20.71], [-0.51, 2.29, 37.98], [2.66, 6.51, 36.76], [-0.51, 2.29, 35.15], [2.67, 6.52, 33.62], [-0.51, 2.29, 31.99], [2.67, 6.52, 30.76], [-0.51, 2.28, 27.96], [2.67, 6.52, 26.74], [-0.51, 2.28, 25.1], [2.67, 6.51, 23.54], [-0.49, 2.32, 21.86], [2.67, 6.56, 20.68]], "largest_force_eV_per_A": 0.052}, "run_times": ["structure search with the learned potential PET-MAD and D3 (102 atoms): 158 s on 16 vCPUs (AMD EPYC).", "r²SCAN+rVV10 relaxation of a slab in our DFT code, 7 runs (42 to 102 atoms): 25 to 223 s each on 16 vCPUs (AMD EPYC).", "r²SCAN+rVV10 single point of a slab in our DFT code, 7 runs (42 to 102 atoms): 32 to 227 s each on 16 vCPUs (AMD EPYC)."]}